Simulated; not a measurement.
{"formula": "AgCuGa2Se4", "space_group": "I-4", "property": "Pockels effect", "method": {"name": "r²SCAN perturbation theory for χ⁽²⁾, the Raman tensors, the Born charges and the vibrations at Γ, in a clamped cell at 0 K and at low optical frequency", "program": "The DFT code, with our own scripts for combining those by Veithen, Gonze and Ghosez's formula", "known_error": "The error of these figures isn't known, since our tests against measurement counted no such run."}, "notes": ["Copper's filled 3d levels lie too high in r²SCAN, which often makes the gap far too narrow, so the electrons' response may be several times too large.", "The remaining notes are on the crystal's structure and ground state.", "r²SCAN puts Cu's and Ag's filled d levels too high, so such a compound's gap is typically 0.6 to 1.1 eV too narrow, and can close."], "caution": "Some of these results are doubtful; see the notes after them.", "structure": {"cell": {"a": 5.785, "c": 11.144}, "sites": [["Ag", "2a", 0, 0, 0], ["Cu", "2c", 0, 0.5, 0.25], ["Ga", "2b", 0, 0, 0.5], ["Ga", "2d", 0, 0.5, 0.75], ["Se", "8g", 0.2352, 0.2361, 0.3682]], "relaxed_in": "r²SCAN", "starting_structure": "a calculated one from the Materials Project"}, "values": {"largest_r_pm_per_V": null, "largest_n3r_pm_per_V": null, "largest_n3r_over_the_permittivity_along_the_field_pm_per_V": null}, "ground_state": {"method": "r²SCAN", "program": "dft", "energy_above_hull_meV_per_atom": 11, "magnetic_order": "none"}, "notes_on_the_results": {"notes": ["This run failed a check, so its figures are only in these notes, as calculated, and aren't given as values. In r²SCAN the least direct gap is only 0.58 eV, under our limit of 0.7 eV, below which a response of third order depends strongly on the gap, and may not be converged.", "The electrons' response keeps r²SCAN's own gap, which is about 0.6 eV on its k-mesh, though a mesh can miss the band edges. The cell is clamped, as above its acoustic resonances, so the part that a piezoelectric strain adds is left out.", "r in pm/V, with its electrons' and its ions' parts in brackets, and x, y and z along a, b and c: r₄₁ = +4.13 (+3.30, +0.83), r₆₃ = +3.65 (+3.31, +0.33), r₁₃ = −1.12 (−1.16, +0.05), r₅₁ = −1.10 (−1.16, +0.06), and symmetry gives the rest.", "The largest coefficient for any polarisation of the light and direction of the field is 4.78 pm/V, for light polarised at θ = 52° from z and φ = −36° from x, and a field at θ = 60° from z and φ = −39° from x. The clamped permittivity along that field is 11.5.", "Of that coefficient, taken as positive, the electrons give +4.02 pm/V and the ions +0.76. The ions' largest parts come from the vibrations at 174 cm⁻¹ (+0.51 pm/V, with its kinetic energy 64% on Se and 24% on Cu), 170 cm⁻¹ (+0.37 pm/V, with 62% on Se and 24% on Cu) and 139 cm⁻¹ (+0.29 pm/V, with 28% on Se, 27% on Cu, 25% on Ag and 20% on Ga).", "The electrons' refractive index n at low frequency is 2.988 for light polarised across c and 2.992 along it. A field E changes the refractive index n by −n³rE/2.", "The product n³r reaches 128 pm/V, for about the same light and field as r.", "The ratio of n³r to the clamped permittivity along the field reaches 11.1 pm/V, for about the same light and field as r."]}, "run_times": {"this_property": ["r²SCAN DFPT Raman tensors and χ⁽²⁾ with their ground state (8 atoms, 4×4×4 k-mesh, 7×7×7 k-mesh for the density and further k-points of its own for the field's response): 23 min on 16 vCPUs (AMD EPYC).", "r²SCAN DFPT Γ-point phonons, permittivity and Born charges with their ground state (8 atoms, 200 k-points, further k-points of its own for the field's response): 2.5 min on 16 vCPUs (AMD EPYC).", "Together these used 6.8 vCPU-hours."]}}